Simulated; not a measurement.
{"formula": "Cd4Te3Se", "space_group": "R3m", "property": "point defect", "of": {"defect": "Te vacancy", "site": ["Te", "3a", 0, 0, 0.9364]}, "method": {"name": "r²SCAN+rVV10 supercell at one k-point, searched from several starting structures in PBEsol, corrected for its size, and set against HSE06's band edges", "program": "VASP 6.6.1, with our DFT code for the band edges and the permittivity, and pydefect 0.10.1 for the correction", "known_error": "Seven anion vacancies' levels were 0.6 eV from measured ones on average; formation energies were 0.5 eV off for Schottky and Frenkel pairs, nearly all in halides, and a like calculation of neutral oxygen vacancies was 0.8 eV off."}, "notes": ["Charges from +2 to −2 were calculated, in a supercell of 56 atoms whose images lie 12.0 Å apart. There, at one mean-value k-point, away from Γ, VASP relaxed 15 defect structures with PBEsol, and then, with r²SCAN+rVV10, the best at each charge that the defect held. A relaxation stops, often at its first step in the second functional, once it is predicted to gain under 4 meV more in the first or 8 meV in the second, and that gain is counted. One that runs out of steps may have up to 50 meV left. The size correction (after Kumagai and Oba) uses a static permittivity of 10.5 to 10.6 by axis. Of three sites it is on the one that is lowest at a charge of +2, by 0.04 and 0.05 eV in PBEsol. Its other charges were started only there, and on another site its levels may differ.", "Only the nearest neighbours are listed, so longer bonds may be left out.", "The remaining notes are on the crystal's structure and ground state.", "Without spin–orbit coupling, a narrow gap in r²SCAN+rVV10 of a compound of Sb, Te, Hg or Tl can be too wide as well as too narrow.", "With spin–orbit coupling a gap in r²SCAN+rVV10 is usually too narrow, so it needn't be nearer the real one than the gap without."], "structure": {"cell": {"a": 4.536, "c": 44.43}, "sites": [["Cd", "3a", 0, 0, 0], ["Cd", "3a", 0, 0, 0.2473], ["Cd", "3a", 0, 0, 0.4948], ["Cd", "3a", 0, 0, 0.7424], ["Te", "3a", 0, 0, 0.184], ["Te", "3a", 0, 0, 0.4315], ["Te", "3a", 0, 0, 0.9364], ["Se", "3a", 0, 0, 0.6829]], "relaxed_in": "r²SCAN+rVV10", "starting_structure": "a calculated one from the Alexandria database"}, "values": {"host_band_gap_eV": 1.19, "stable_charges": [2, 0], "transition_levels": [{"charges": "+2/0", "above_valence_band_eV": 0.61, "below_conduction_band_eV": 0.59}], "formation_energy_with_fermi_level_at_valence_band_top_eV": {"+2": 0.29, "0": 1.5, "-1": 2.96, "-2": 4.28}, "formation_energy_with_fermi_level_in_mid_gap_eV": 1.48, "growth_for_these_energies": {"favours_the_defect": "most", "chemical_potentials_from_elements_at_0_K_eV": {"Te": -1.03}, "in_equilibrium_with": ["the phases into which the crystal would decompose, in its place", "elemental Cd", "solid CdSe from the Materials Project"]}, "opposite_growth": {"chemical_potentials_from_elements_at_0_K_eV": {"Te": 0.0}, "in_equilibrium_with": ["the phases into which the crystal would decompose, in its place", "elemental Te"], "adds_to_formation_energy_eV": 1.03}}, "ground_state": {"method": "r²SCAN+rVV10", "program": "our DFT code", "energy_above_hull_meV_per_atom": 14, "magnetic_order": "none"}, "notes_on_the_results": {"notes": ["Aligned by the mean electrostatic potential, HSE06's valence-band top lies 0.22 eV below r²SCAN+rVV10's, and its conduction-band bottom 0.21 eV above r²SCAN+rVV10's, whose gap is 0.76 eV with the supercell's settings. These values leave out spin–orbit coupling, which narrows the ground state's gap by 0.26 eV. Unless it is said below, a deep level stays put while those edges move, so its depth changes by that edge's shift.", "The level (+2/0) takes more than one electron at once (negative U), and there the charge +1 lies 0.53 eV higher by a hydrogen-like estimate. No negative state was found to be stable in the gap (though the crossing (0/−1) lies only 0.26 eV inside the conduction band).", "At a charge of +2, its 4 nearest Cd (at first 2.81 Å away) move about 0.6 Å outwards. At a charge of 0, its 4 nearest Cd (at first 2.81 Å away) move by up to 0.5 Å outwards and 0.8 Å inwards.", "At a charge of −2 it or the atoms near it can rearrange, but the best such structure that was found misses being stable by 0.39 eV where it comes nearest: one Cd atom nearby moves 1.3 Å towards the site, and then has 1 Cd at 2.77 Å and 2 Te at 3.02 Å, while 2 other Cd atoms move 0.8 to 1.0 Å towards the site.", "These energies put the crystal 14 meV per atom above its competing phases of other formulas, which is within the functional's error, so it is taken as level with them, which narrows the chemical potentials' range or fixes them.", "The remaining notes are on the crystal's structure and ground state.", "Another structure of this formula, one from the Materials Project in space group Pmm2, lies 6 meV per atom below the crystal."]}, "run_times": {"this_property": ["Our DFT code, r²SCAN single point, 2 runs (8 atoms): 11 s (49 k-points) and 16 s (128 k-points) on 4 vCPUs (AMD EPYC).", "Our DFT code, r²SCAN single point with band energies, 3 runs (8 atoms, 100 k-points): from 12 s (bands at 3 k-points) to 24 s (bands at 59 k-points) on 4 vCPUs, summing to 59 s.", "Our DFT code, HSE06 single point (8 atoms, 100 k-points): 95 s on 16 vCPUs (AMD EPYC).", "Our DFT code, r²SCAN DFPT Γ-point phonons, permittivity and Born charges with their ground state (8 atoms, 100 k-points, 675-point k-mesh for the density and further k-points of its own for the field's response): 1.9 min on 16 vCPUs (AMD EPYC).", "pydefect, finite-size charge corrections, 16 runs: 2 s each on 4 vCPUs, summing to 32 s.", "Its runs, timed or not, include those on the perfect crystal, and any on an element, but not those behind its hull of competing phases."]}}